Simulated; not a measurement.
{"formula": "Cu2GaCl6", "space_group": "P-1", "property": "effective masses", "method": {"name": "r²SCAN+rVV10 without spin–orbit coupling or phonons, as the bare bands' conductivity masses, averaged over each edge's carriers at 300 K", "program": "The DFT code and BoltzTraP2 26.3.1"}, "notes": ["A carrier's mass is the harmonic mean over directions.", "The distance to the next band is the least at one k-point, among the states within 0.1 eV of the edge.", "The moments are held in their order, which a real crystal may have lost at 300 K. Another order, even of nearly the same energy, can halve or double a heavy mass.", "Values are capped at 50 mₑ. A heavier mass is only rough, and the interpolation's noise can make it far too light.", "Coordinates of k are in the reciprocal axes of the conventional cell.", "The remaining notes are on the crystal's structure and ground state.", "r²SCAN binds monovalent Cu in halides too weakly against divalent Cu and the metal, by 0.3 to 0.5 eV for each Cu atom in our tests against measurement. So it makes the real CuCl, CuBr and CuI unstable, and halides with less Cu too stable.", "Without a U, the gap in r²SCAN+rVV10 of a compound with moments on an open d shell can be several times too narrow.", "r²SCAN+rVV10 can choose the wrong magnetic order, or give one to a crystal that really has none."], "caution": "Some of these results are doubtful; see the notes after them.", "values": {"electron_mass_mₑ": 9.4, "electron_masses_by_direction_mₑ": {"at 7° from c": 3.9, "at 27° from a": 22, "at 10° from the normal to the ac plane": "over 50"}, "electron_density_of_states_mass_mₑ": 7.0, "effective_density_of_conduction_states_at_300_K_per_cm3": 4.7e+20, "conduction_bottom_at": "zone-boundary point k = (0.5, 0, 0)", "distance_to_the_next_conduction_band_of_its_spin_eV": 2.66, "hole_mass_mₑ": 3.3, "hole_masses_by_direction_mₑ": {"at 14° from a": 1.6, "at 14° from the normal to the ac plane": 4.6, "at 4° from the normal to the ab plane": 27}, "hole_density_of_states_mass_mₑ": 3.8, "effective_density_of_valence_states_at_300_K_per_cm3": 1.9e+20, "valence_top_at": "zone-boundary point k = (0.5, 0.5, 0)", "distance_to_the_next_valence_band_of_its_spin_eV": 0.14}, "structure": {"cell": {"a": 5.891, "b": 9.021, "c": 9.026, "alpha": 83.65, "beta": 71.71, "gamma": 72.59}, "sites": [["Cu", "2i", 0.0858, 0.2765, 0.3266], ["Cu", "2i", 0.2285, 0.8151, 0.7891], ["Ga", "2i", 0.0072, 0.7318, 0.2395], ["Cl", "2i", 0.1362, 0.4638, 0.764], ["Cl", "2i", 0.1753, 0.1231, 0.1331], ["Cl", "2i", 0.1774, 0.7306, 0.4265], ["Cl", "2i", 0.3156, 0.0622, 0.7278], ["Cl", "2i", 0.3255, 0.7249, 0.031], ["Cl", "2i", 0.4166, 0.3229, 0.3638]], "relaxed_in": "r²SCAN+rVV10", "starting_structure": "a calculated one from the Alexandria database"}, "ground_state": {"method": "r²SCAN+rVV10", "program": "dft", "energy_above_hull_meV_per_atom": 20, "magnetic_order": "antiferromagnetic", "kind_of_order_is_decided_in_this_method": false}, "notes_on_the_results": {"notes": ["Electrons, whose edge lies at the zone-boundary point k = (0.5, 0, 0): 3.93 mₑ at 7° from c, 21.6 at 27° from a and 50 at 10° from the normal to the ac plane, with a harmonic mean of 9.36. Their density-of-states mass, with all bands and valleys, is 7.01 mₑ. At the edge's own wavevector, the next band of its spin lies 3.25 eV higher. Among the states within 0.1 eV of the edge, that vertical distance falls to about 2.66 eV.", "The gap of these bands, 0.54 eV, is well under HSE06's, 1.35, but HSE06 can overstate the gaps of such compounds, so either may be the nearer.", "The remaining notes are on the crystal's structure and ground state.", "The crystal's relaxation began in space group C2/c with 18 atoms in the primitive cell, and didn't keep that symmetry.", "The magnetic order is undecided, since the lowest states are too close to rank with confidence."], "on_the_method": {"known_error": "We have no test on magnets or on bands as narrow as its electrons' and holes', whose masses depend strongly on the functional, and whose real carriers often hop as small polarons."}}, "run_times": {"this_property": ["r²SCAN+rVV10 single point with band energies, 5 runs (18 atoms, 108 k-points, spin-polarised): from 70 s (bands at 84 k-points) to 2.2 min (bands at 320 k-points) on 16 vCPUs (AMD EPYC), summing to 8.3 min.", "BoltzTraP2, band interpolation and Boltzmann transport (18 atoms, 12 bands, 417 irreducible k-points): 8 s on 4 vCPUs (Intel Xeon).", "Together these used 2.2 vCPU-hours."]}}